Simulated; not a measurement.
{"formula": "Cs2Ba3Cu2Sb2S10", "space_group": "C2/m", "property": "large polarons", "method": {"name": "r²SCAN+rVV10, by Fröhlich's model and Feynman's solution of it, from the band masses, the Born charges and the vibrations at Γ, with the response to a field in r²SCAN", "program": "dft", "known_error": "In our tests on six simple semiconductors and halides, the electrons' coupling lay within 20% of the value that follows from measurements in five (listed by Devreese, arXiv:cond-mat/0004497) and was half of it in CuCl (whose measured phonon we took from memory), and holes, edges of d or f bands and compounds of Pb, Bi or Po weren't tested."}, "notes": ["Spin–orbit coupling is left out. Where an edge is made of the levels of Sb, other than s levels, it can change that carrier's mass severalfold, and the other values change with the mass.", "Masses are in electron masses, at the polar phonons' energy from each band edge, and α is the Fröhlich coupling. The model leaves out short-range forces, which can trap a carrier whatever its α.", "Here k is in the reciprocal vectors of the cell that is given.", "The remaining notes are on the crystal's structure and ground state.", "r²SCAN+rVV10 puts Cu's and Ag's filled d levels too high, so such a compound's gap is typically 0.6 to 1.1 eV too narrow, and can close."], "values": {"electron_frohlich_coupling": 2.74, "electron_polaron_binding_meV": 59, "electron_polaron_mass_m_e": 2.3, "hole_frohlich_coupling": 4.37, "hole_polaron_binding_meV": 96, "hole_polaron_mass_m_e": 9.7, "mean_longitudinal_polar_phonon_meV": 21}, "structure": {"cell": {"a": 16.109, "b": 7.41, "c": 9.362, "beta": 116.67}, "sites": [["Cs", "4i", 0.2888, 0, 0.0665], ["Ba", "2a", 0, 0, 0], ["Ba", "4i", 0.1655, 0, 0.5117], ["Cu", "4h", 0, 0.2923, 0.5], ["Sb", "4i", 0.4336, 0, 0.7772], ["S", "4i", 0.3844, 0, 0.4906], ["S", "8j", 0.063, 0.1448, 0.7359], ["S", "8j", 0.1677, 0.2554, 0.2267]], "relaxed_in": "r²SCAN+rVV10", "starting_structure": "a calculated one from the Open Quantum Materials Database"}, "ground_state": {"method": "r²SCAN+rVV10", "program": "dft", "energy_above_hull_meV_per_atom": 0, "magnetic_order": "none"}, "notes_on_the_results": {"notes": ["ε∞ is 5.61 and ε₀ is 11.9, and 1/ε∞ − 1/ε₀, as a mean over directions, is 0.0944. The longitudinal polar modes that screen most lie between 10 and 42 meV. One mean stands for them only roughly.", "Electrons, at a point near k = (0.5, 0.27, 0.17): the conductivity mass is 1.2, and α uses ⟨√m⟩² = 1.2. Summed over the polar modes, α is 2.74, and with a mean phonon of 21 meV the length √(ħ/2mω) is 12.3 Å. The polaron is bound by 59.4 meV, and its mass is 2.3. With the band's anisotropy, the coupling adds to the polaron's mass, to first order, as α = 3.13 would in a round band. By direction and band, the masses run from about 0.60 to 2.6 or more, so one mass stands for them only roughly. At 0.25 Å⁻¹ from this edge the band is still within 0.03 eV of it, where even the heaviest fitted mass would put it 0.09 eV away. So the band is flatter along that way than the model takes it to be, or has another valley there, and these carriers' values are rough.", "Holes, at a point near k = (1.03, 0.4, −0.47): the conductivity mass is 2.7, and α uses ⟨√m⟩² = 3.0. Summed over the polar modes, α is 4.37, and with a mean phonon of 21 meV the length √(ħ/2mω) is 7.8 Å. The polaron is bound by 96.5 meV, and its mass is 9.7. With the band's anisotropy, the coupling adds to the polaron's mass, to first order, as α = 5.19 would in a round band. By direction and band, the masses run from about 1.3 to 8.1 or more, so one mass stands for them only roughly.", "Each band within 0.12 eV of an edge is calculated out to 0.4 Å⁻¹ from it, and interpolated smoothly between the calculated directions. The conductivity mass is from the carriers' mean squared speed in those bands, by Boltzmann's weights. Their kT is set to two fifths of the phonons' energy, so that a parabolic band's current would be carried at that energy.", "For the coupling and the range of masses, a band is taken as a parabola in each direction, which understates α and the polaron's mass where it flattens further out. Where it doesn't reach the phonons' energy, the parabola is fitted where it comes nearest to that, and is rough. In the coupling, a split-off band counts by its Boltzmann factor at 300 K, or is left out if it's over 0.04 eV away and flat in some direction. A polaron's mass is the conductivity mass times the factor that Feynman's whole solution gives for the ellipsoid that best fits its band."]}, "run_times": {"this_property": ["r²SCAN+rVV10 finite-difference Γ-point phonons with their ground state (19 atoms, 36 k-points): 2.6 min on 16 vCPUs (AMD EPYC).", "r²SCAN DFPT permittivity and Born charges with their ground state (19 atoms, 36 k-points, further k-points of its own for the field's response): 53 s on 16 vCPUs (AMD EPYC).", "r²SCAN+rVV10 single point with band energies, 2 runs (19 atoms, 3×3×3 k-mesh, bands at 393 k-points): 43 to 48 s each on 16 vCPUs (AMD EPYC).", "r²SCAN+rVV10 single point with band energies, 2 runs (19 atoms, 3×3×3 k-mesh, bands at 1 k-point): 15 to 18 s each on 4 vCPUs (AMD EPYC).", "Together these used 82 vCPU-minutes."]}}